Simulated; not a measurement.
{"formula": "AlCr3VSe8", "space_group": "R3m", "property": "dielectric response", "method": {"name": "r²SCAN+U (U = 1 eV on Cr and 1 eV on V) finite displacements for the vibrations and the Born charges, by forces and Berry phases, and PBEsol+U (U = 2.8 eV on Cr and 2.4 eV on V) perturbation theory for the electronic permittivity, at 0 K, in its magnetic order", "program": "dft", "known_error": "In our tests on magnetic insulators, nearly all with a U, PBEsol's electronic permittivity on its own structures was typically 17% above the measured one (17 crystals, whose mean errors ran from 5 to 40%), and in CrN, where it stood in as it does here, both permittivities were about 35% above those of one measured film."}, "notes": ["HSE06, or a U, can also open a gap in a crystal that is really a metal, and an insulator's response then doesn't apply to it.", "The remaining notes are on the crystal's structure and ground state.", "Without a U, r²SCAN can turn an insulating sulfide or selenide with moments into a metal, as r²SCAN did GaV₄S₈ in our tests, though most such metals had no gap in HSE06 either.", "r²SCAN can give a metal moments that are too large, or that the real one lacks, and can choose the wrong order."], "caution": "Some of these results are doubtful; see the notes after them.", "structure": {"cell": {"a": 7.368, "c": 17.873}, "sites": [["Al", "3a", 0, 0, 0], ["Cr", "9b", 0.1578, 0.8422, 0.4587], ["V", "3a", 0, 0, 0.6047], ["Se", "3a", 0, 0, 0.3781], ["Se", "3a", 0, 0, 0.8659], ["Se", "9b", 0.1534, 0.8466, 0.7079], ["Se", "9b", 0.1687, 0.8313, 0.2037]], "relaxed_in": "r²SCAN", "starting_structure": "a guess, made by putting other elements into another crystal's structure, and relaxing or resizing it with learned potentials"}, "values": {"static_permittivity": null, "electronic_permittivity": null, "ionic_permittivity": null, "refractive_index": null, "principal_refractive_indices": null, "birefringence": null, "reflectance_below_the_gap": null, "electronic_polarisability_Å3_per_formula_unit": null, "static_permittivity_tensor": null, "electronic_permittivity_tensor": null, "born_charges_e": null, "infrared_active_frequencies_cm-1": null, "permittivity_that_each_adds": null, "other_optical_frequencies_cm-1": null, "highest_polar_longitudinal_frequency_cm-1": null}, "ground_state": {"method": "r²SCAN", "program": "dft", "energy_above_hull_meV_per_atom": 18, "magnetic_order": "ferromagnetic"}, "notes_on_the_results": {"notes": ["In r²SCAN the gap is under 0.3 eV, so the crystal was relaxed again in r²SCAN+U, with a U of 1 eV on Cr and 1 eV on V. These results are for that crystal, and the structure that is given is the one from which it began. The new cell is 1.4% larger, with the space group Cm, and its gap on the k-mesh is 0.41 eV. Any axes, sites and symmetries in these results are that group's.", "The numbers that follow are only as calculated, and are too unsure to count as results. In PBEsol+U the least direct gap is only 0.23 eV, under our limit of 0.3 eV, below which the response to a field may not be converged.", "Perturbation theory here doesn't take r²SCAN with spin, so the electronic permittivity is PBEsol+U's, on the same structure. HSE06 gave no electronic permittivity. The response to a field didn't converge with the k-points of our usual mesh, and no finer one was run. So PBEsol stood in for HSE06, with a U of 2.8 eV on Cr and 2.4 eV on V. In our tests PBEsol+U's value was 8 to 34% above HSE06's in seven magnets, and 81% in one with a narrow gap, so it doesn't compare well with another crystal's in HSE06.", "Electronic permittivity ε∞, with the ions held: 16.47 along b, and from 15.66 to 22.67 in the plane of a and c, with a mean of 18.27. Well below the gap and above the vibrations, the mean gives a refractive index of 4.274, and the birefringence is 0.805.", "Born charges in e, as means over directions, with their range over an element's sites: Al +2.61, Cr +1.45 to +1.88, V +1.41, Se −1.95 to −0.41.", "Static permittivity, with the ions free and the cell held: 17.9 along b, and from 17.0 to 24.6 in the plane of a and c, with a mean of 19.9. Of the 1.58 that the ions add to the mean permittivity, 0.29 comes from the vibration at 254 cm⁻¹ (kinetic energy 68% Cr and 25% Se), 0.19 from that at 334 cm⁻¹ (74% Al and 16% Se) and 0.18 from that at 248 cm⁻¹ (69% Cr and 26% Se). The lowest vibration that adds 0.1 or more is at 231 cm⁻¹ (44% Se, 28% Cr and 28% V), and adds 0.13. The polar vibrations' mean frequency, weighted by what each adds and taken over inverse squares, is 242 cm⁻¹. That leaves out those under 117 cm⁻¹, which together add only 0.08.", "Optical vibrations at Γ, without the longitudinal shift, run from 85 to 348 cm⁻¹, and number 36. The lowest optical vibration's kinetic energy is 67% Se, 18% V and 14% Cr, and the highest one's 81% Al and 16% Se. With the field that a long polar wave brings, the highest frequency in any direction is 353 cm⁻¹.", "The crystal has no gap in r²SCAN, and a separate run found one of 0.25 eV in HSE06. That gap is from a start with the d or f orbitals filled another way, which ends 4 meV per atom below the usual start, with no atom moved. A run from such a start needn't keep the magnetic order.", "A comparison in PBEsol, with a U of 2.8 eV on Cr and 2.4 eV on V, on the crystal relaxed again, gave no result. In PBEsol+U the least direct gap is only 0.21 eV, under our limit of 0.3 eV, below which the response to a field may not be converged. That relaxation, and any run in PBEsol with phonons or Berry phases, count in this record's times, but not in its values.", "The remaining notes are on the crystal's structure and ground state.", "The gap depends on the magnetic order: on the k-points of the final runs in r²SCAN, an order with opposed spins at +5.9 meV per Cr or V atom has a gap of about 0.5 eV, where the given order has none.", "The V ions lie on a symmetry axis and, by a rough count from the net moment, may have their d level partly filled, and no run started from a Jahn–Teller distortion that alternates from ion to ion. So r²SCAN could have missed a gap that needs such a distortion, or an order of the orbitals or charges.", "The ground state's Fermi level lies about 0.2 eV above a gap of about 0.3 eV, with 1 electron between them for every 13 atoms."]}, "run_times": {"this_property": ["r²SCAN+U single point, 20 runs (13 atoms, spin-polarised): from 9 s (24 k-points, light settings) to 2.1 min (36 k-points) on 4 vCPUs, summing to 16 min.", "r²SCAN+U single point (13 atoms, 192 k-points, spin-polarised): 87 s on 16 vCPUs (AMD EPYC).", "r²SCAN+U search for the lowest filling of the orbitals, 3 runs (13 atoms, 2×2×2 k-mesh, spin-polarised, light settings): 9 s to 4.5 min each on 4 vCPUs, summing to 6.4 min.", "r²SCAN+U relaxation, 4 runs (13 atoms, spin-polarised): from 36 s (4×4×4 k-mesh, 8 steps) to 90 s (5×5×5 k-mesh, 5 steps) on 16 vCPUs, summing to 3.6 min.", "r²SCAN+U single point with band energies, 3 runs (13 atoms, 5×5×5 k-mesh, spin-polarised): from 25 s (bands at 34 k-points) to 58 s (bands at 143 k-points) on 16 vCPUs, summing to 2.1 min.", "r²SCAN+U finite-difference Γ-point phonons with their ground state (13 atoms, 5×5×5 k-mesh, spin-polarised): 16 min on 16 vCPUs (AMD EPYC).", "r²SCAN+U single point with Berry-phase polarisation, 47 runs (13 atoms, 5×5×5 k-mesh, spin-polarised): 20 s to 1.9 min each on 16 vCPUs, summing to 34 min.", "HSE06 single point (13 atoms, 3×3×3 k-mesh, spin-polarised): 4.7 min on 16 vCPUs (Intel Xeon).", "HSE06 DFPT permittivity and Born charges with their ground state (13 atoms, 3×3×3 k-mesh, spin-polarised): 36 min on 32 vCPUs (AMD EPYC).", "PBEsol+U single point, 22 runs (13 atoms, spin-polarised): from 11 s (36 k-points) to 64 s (5×5×5 k-mesh) on 4 vCPUs, summing to 8.7 min.", "PBEsol+U single point (13 atoms, 192 k-points, spin-polarised): 27 s on 16 vCPUs (AMD EPYC).", "PBEsol+U search for the lowest filling of the orbitals, 3 runs (13 atoms, 2×2×2 k-mesh, spin-polarised, light settings): 16 to 32 s each on 4 vCPUs, summing to 65 s.", "PBEsol+U single point with band energies, 9 runs (13 atoms, 5×5×5 k-mesh, spin-polarised): from 16 s (bands at 17 k-points) to 50 s (bands at 143 k-points) on 16 vCPUs, summing to 4.2 min.", "PBEsol+U DFPT permittivity and Born charges with their ground state (13 atoms, 5×5×5 k-mesh, 7×7×7 k-mesh for the density and further k-points of its own for the field's response, spin-polarised): 10 min on 32 vCPUs (Intel Xeon).", "PBEsol+U relaxation, 2 runs (13 atoms, spin-polarised): 16 s (5×5×5 k-mesh, 2 steps) and 40 s (4×4×4 k-mesh, 8 steps) on 16 vCPUs (AMD EPYC).", "Together these used 45 vCPU-hours."]}}